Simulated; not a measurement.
{"series": "Defects on Si's site in Si, at a charge of 0, as scatterers of heat", "what_changes": "the guest", "about": "These values are gathered from the members' own records, and the series may have further members that aren't given here. A pair of members is compared in the methods that have both. The methods disagree on it if two put it in opposite orders, each by more than any stated margin, and it's otherwise too close to tell if one is within that margin. Signs are counted likewise. A percentage is null where the mean size is within the margin. Agreement between methods doesn't show that they're right.", "quantities": [{"quantity": "the thermal resistivity that 1e20 defects per cm³ add at 300 K, in m K/kW", "methods_and_checks": ["Each value is from VASP's force constants in that method, our T-matrix for one defect, and phono3py's Boltzmann equation, with our own sum over the three lowest branches. HSE06 and PBEsol take part of their force constants from r²SCAN, so the three aren't independent. Scattering by free carriers is left out, and for dopants that give them the measured added resistivity is typically four times r²SCAN's. For other impurities r²SCAN's is typically off by a factor of 1.6, either way. Both missed our pass mark of 1.5. Defects nearly always lower the conductivity, so the tally of signs says little here."], "members": [{"member": "C", "r²SCAN": 2.47, "HSE06": 2.35, "PBEsol": 2.59}, {"member": "N", "note": "In r²SCAN the guest has moved 0.6 Å off the site of the Si that it replaces, so it isn't a plain substitution.", "r²SCAN": 5.65, "HSE06": 5.48, "PBEsol": 7.53}, {"member": "O", "note": "It's rough in PBEsol, for a reason that its own record gives. In r²SCAN the guest has moved 1.1 Å off the site of the Si that it replaces, so it isn't a plain substitution, and is more like an interstitial beside a vacancy.", "r²SCAN": 14.6, "HSE06": 14.2, "PBEsol": 18.5}, {"member": "F", "note": "It's rough in every method, for a reason that its own record gives. In r²SCAN the guest has moved 1.0 Å off the site of the Si that it replaces, so it isn't a plain substitution, and is more like an interstitial beside a vacancy.", "r²SCAN": 16.2, "HSE06": 15.8, "PBEsol": 21.7}, {"member": "S", "note": "It's rough in every method, for a reason that its own record gives.", "r²SCAN": 10.7, "HSE06": 10.5, "PBEsol": 9.69}, {"member": "K", "note": "It's rough in r²SCAN and HSE06, for a reason that its own record gives. In r²SCAN the guest has moved 1.0 Å off the site of the Si that it replaces, so it isn't a plain substitution.", "r²SCAN": 14.8, "HSE06": 14.4}, {"member": "Ti", "r²SCAN": 7.85, "HSE06": 7.7, "PBEsol": 10.7}, {"member": "Cr", "r²SCAN": 6.25, "HSE06": 6.73, "PBEsol": 7.07}, {"member": "Mn", "note": "It's rough in every method, for a reason that its own record gives.", "r²SCAN": 21.1, "HSE06": 18.2, "PBEsol": 28.2}, {"member": "Co", "note": "It's rough in every method, for a reason that its own record gives.", "r²SCAN": 18.5, "HSE06": 17.4, "PBEsol": 18.6}, {"member": "Ni", "note": "It's rough in r²SCAN, for a reason that its own record gives.", "r²SCAN": 23.5}, {"member": "Zn", "note": "It's rough in every method, for a reason that its own record gives.", "r²SCAN": 8.86, "HSE06": 9.19, "PBEsol": 9.21}, {"member": "Ge", "r²SCAN": 4.05, "HSE06": 3.88, "PBEsol": 4.39}, {"member": "Se", "note": "It's rough in every method, for a reason that its own record gives.", "r²SCAN": 9.79, "HSE06": 9.5, "PBEsol": 10.3}, {"member": "Zr", "note": "In r²SCAN the guest has moved 0.9 Å off the site of the Si that it replaces, so it isn't a plain substitution.", "r²SCAN": 11.1, "HSE06": 10.8, "PBEsol": 12.5}, {"member": "Mo", "r²SCAN": 8.49, "HSE06": 8.39, "PBEsol": 10.3}, {"member": "Ru", "r²SCAN": 6.98, "HSE06": 6.78, "PBEsol": 7.75}, {"member": "Rh", "note": "It's rough in r²SCAN and PBEsol, for a reason that its own record gives.", "r²SCAN": 15.9, "PBEsol": 16.4}, {"member": "Pd", "note": "It's rough in r²SCAN, for a reason that its own record gives.", "r²SCAN": 26.0}, {"member": "Sn", "r²SCAN": 7.81, "HSE06": 7.57, "PBEsol": 8.67}, {"member": "Te", "note": "It's rough in every method, for a reason that its own record gives.", "r²SCAN": 12.1, "HSE06": 11.7, "PBEsol": 13.4}, {"member": "Hf", "r²SCAN": 15.1, "HSE06": 15.0, "PBEsol": 18.4}, {"member": "Ta", "note": "It's rough in r²SCAN and HSE06, for a reason that its own record gives.", "r²SCAN": 18.9, "HSE06": 16.8}, {"member": "W", "r²SCAN": 13.1, "HSE06": 12.9, "PBEsol": 15.4}, {"member": "Ir", "note": "It's rough in r²SCAN and PBEsol, for a reason that its own record gives.", "r²SCAN": 16.8, "PBEsol": 18.4}, {"member": "Pt", "note": "It's rough in r²SCAN, for a reason that its own record gives.", "r²SCAN": 30.0}, {"member": "Pb", "r²SCAN": 11.6, "HSE06": 11.3, "PBEsol": 12.8}], "agreement": {"all methods": {"on_each_member's_sign": {"agree": 24, "disagree": 0}, "on_each_pair's_order": {"agree": 255, "disagree": 15, "too_close_to_tell": 2}}, "HSE06 against r²SCAN": {"on_each_member's_sign": {"agree": 22, "disagree": 0}, "on_each_pair's_order": {"agree": 230, "disagree": 1}, "mean_difference": -0.429, "mean_absolute_difference_as_percent_of_the_mean_size": 4.5, "mean_absolute_difference_in_changes_between_members_as_percent_of_their_mean_size": 11.1}, "PBEsol against r²SCAN": {"on_each_member's_sign": {"agree": 22, "disagree": 0}, "on_each_pair's_order": {"agree": 215, "disagree": 14, "too_close_to_tell": 2}, "mean_difference": 1.7, "mean_absolute_difference_as_percent_of_the_mean_size": 16.1, "mean_absolute_difference_in_changes_between_members_as_percent_of_their_mean_size": 34.9}}}, {"quantity": "the fall in the conductivity, as a mean over directions, at 300 K with 1e20 defects per cm³, in per cent", "methods_and_checks": ["Each value is from VASP's force constants in that method, our T-matrix for one defect, and phono3py's Boltzmann equation, with our own sum over the three lowest branches. HSE06 and PBEsol take part of their force constants from r²SCAN, so the three aren't independent. Scattering by free carriers is left out, and for dopants that give them the measured added resistivity is typically four times r²SCAN's. For other impurities r²SCAN's is typically off by a factor of 1.6, either way. Both missed our pass mark of 1.5. Defects nearly always lower the conductivity, so the tally of signs says little here."], "members": [{"member": "C", "r²SCAN": 28.2, "HSE06": 28.3, "PBEsol": 24.8}, {"member": "N", "note": "In r²SCAN the guest has moved 0.6 Å off the site of the Si that it replaces, so it isn't a plain substitution.", "r²SCAN": 47.3, "HSE06": 47.9, "PBEsol": 49.0}, {"member": "O", "note": "It's rough in PBEsol, for a reason that its own record gives. In r²SCAN the guest has moved 1.1 Å off the site of the Si that it replaces, so it isn't a plain substitution, and is more like an interstitial beside a vacancy.", "r²SCAN": 69.9, "HSE06": 70.4, "PBEsol": 70.2}, {"member": "F", "note": "It's rough in every method, for a reason that its own record gives. In r²SCAN the guest has moved 1.0 Å off the site of the Si that it replaces, so it isn't a plain substitution, and is more like an interstitial beside a vacancy.", "r²SCAN": 72.0, "HSE06": 72.6, "PBEsol": 73.4}, {"member": "S", "note": "It's rough in every method, for a reason that its own record gives.", "r²SCAN": 63.1, "HSE06": 63.7, "PBEsol": 55.2}, {"member": "K", "note": "It's rough in r²SCAN and HSE06, for a reason that its own record gives. In r²SCAN the guest has moved 1.0 Å off the site of the Si that it replaces, so it isn't a plain substitution.", "r²SCAN": 70.2, "HSE06": 70.8}, {"member": "Ti", "r²SCAN": 55.5, "HSE06": 56.3, "PBEsol": 57.7}, {"member": "Cr", "r²SCAN": 49.8, "HSE06": 53.0, "PBEsol": 47.4}, {"member": "Mn", "note": "It's rough in every method, for a reason that its own record gives.", "r²SCAN": 77.0, "HSE06": 75.3, "PBEsol": 78.2}, {"member": "Co", "note": "It's rough in every method, for a reason that its own record gives.", "r²SCAN": 74.6, "HSE06": 74.4, "PBEsol": 70.3}, {"member": "Ni", "note": "It's rough in r²SCAN, for a reason that its own record gives.", "r²SCAN": 78.9}, {"member": "Zn", "note": "It's rough in every method, for a reason that its own record gives.", "r²SCAN": 58.5, "HSE06": 60.6, "PBEsol": 54.0}, {"member": "Ge", "r²SCAN": 39.2, "HSE06": 39.4, "PBEsol": 35.9}, {"member": "Se", "note": "It's rough in every method, for a reason that its own record gives.", "r²SCAN": 60.9, "HSE06": 61.4, "PBEsol": 56.6}, {"member": "Zr", "note": "In r²SCAN the guest has moved 0.9 Å off the site of the Si that it replaces, so it isn't a plain substitution.", "r²SCAN": 63.7, "HSE06": 64.4, "PBEsol": 61.4}, {"member": "Mo", "r²SCAN": 57.4, "HSE06": 58.4, "PBEsol": 56.6}, {"member": "Ru", "r²SCAN": 52.6, "HSE06": 53.2, "PBEsol": 49.7}, {"member": "Rh", "note": "It's rough in r²SCAN and PBEsol, for a reason that its own record gives.", "r²SCAN": 71.6, "PBEsol": 67.7}, {"member": "Pd", "note": "It's rough in r²SCAN, for a reason that its own record gives.", "r²SCAN": 80.5}, {"member": "Sn", "r²SCAN": 55.4, "HSE06": 55.9, "PBEsol": 52.5}, {"member": "Te", "note": "It's rough in every method, for a reason that its own record gives.", "r²SCAN": 65.8, "HSE06": 66.3, "PBEsol": 63.0}, {"member": "Hf", "r²SCAN": 70.6, "HSE06": 71.5, "PBEsol": 70.1}, {"member": "Ta", "note": "It's rough in r²SCAN and HSE06, for a reason that its own record gives.", "r²SCAN": 75.0, "HSE06": 73.8}, {"member": "W", "r²SCAN": 67.6, "HSE06": 68.4, "PBEsol": 66.2}, {"member": "Ir", "note": "It's rough in r²SCAN and PBEsol, for a reason that its own record gives.", "r²SCAN": 72.7, "PBEsol": 70.1}, {"member": "Pt", "note": "It's rough in r²SCAN, for a reason that its own record gives.", "r²SCAN": 82.6}, {"member": "Pb", "r²SCAN": 64.8, "HSE06": 65.4, "PBEsol": 62.0}], "agreement": {"margin": 1.0, "all methods": {"on_each_member's_sign": {"agree": 24, "disagree": 0}, "on_each_pair's_order": {"agree": 241, "disagree": 10, "too_close_to_tell": 21}}, "HSE06 against r²SCAN": {"on_each_member's_sign": {"agree": 22, "disagree": 0}, "on_each_pair's_order": {"agree": 220, "disagree": 0, "too_close_to_tell": 11}, "mean_difference": 0.559, "mean_absolute_difference_as_percent_of_the_mean_size": 1.4, "mean_absolute_difference_in_changes_between_members_as_percent_of_their_mean_size": 6.7}, "PBEsol against r²SCAN": {"on_each_member's_sign": {"agree": 22, "disagree": 0}, "on_each_pair's_order": {"agree": 206, "disagree": 10, "too_close_to_tell": 15}, "mean_difference": -2.1, "mean_absolute_difference_as_percent_of_the_mean_size": 4.5, "mean_absolute_difference_in_changes_between_members_as_percent_of_their_mean_size": 20.3}}}, {"quantity": "the guest's mean stiffness against being moved alone, as a change in per cent from that of the atom that it replaces", "methods_and_checks": ["Each value is from VASP's force constants in that method, our T-matrix for one defect, and phono3py's Boltzmann equation, with our own sum over the three lowest branches. HSE06 and PBEsol take part of their force constants from r²SCAN, so the three aren't independent. Scattering by free carriers is left out, and for dopants that give them the measured added resistivity is typically four times r²SCAN's. For other impurities r²SCAN's is typically off by a factor of 1.6, either way. Both missed our pass mark of 1.5."], "members": [{"member": "C", "r²SCAN": -2.0, "HSE06": 2.0, "PBEsol": 4.0}, {"member": "N", "note": "In r²SCAN the guest has moved 0.6 Å off the site of the Si that it replaces, so it isn't a plain substitution.", "r²SCAN": 1.0, "HSE06": 5.0, "PBEsol": -1.0}, {"member": "O", "note": "It's rough in PBEsol, for a reason that its own record gives. In r²SCAN the guest has moved 1.1 Å off the site of the Si that it replaces, so it isn't a plain substitution, and is more like an interstitial beside a vacancy.", "r²SCAN": 2.0, "HSE06": 1.0, "PBEsol": -3.0}, {"member": "F", "note": "It's rough in every method, for a reason that its own record gives. In r²SCAN the guest has moved 1.0 Å off the site of the Si that it replaces, so it isn't a plain substitution, and is more like an interstitial beside a vacancy.", "r²SCAN": -33.0, "HSE06": -33.0, "PBEsol": -39.0}, {"member": "S", "note": "It's rough in every method, for a reason that its own record gives.", "r²SCAN": -66.0, "HSE06": -64.0, "PBEsol": -62.0}, {"member": "K", "note": "It's rough in r²SCAN and HSE06, for a reason that its own record gives. In r²SCAN the guest has moved 1.0 Å off the site of the Si that it replaces, so it isn't a plain substitution.", "r²SCAN": -71.0, "HSE06": -72.0}, {"member": "Ti", "r²SCAN": -21.0, "HSE06": -22.0, "PBEsol": -23.0}, {"member": "Cr", "r²SCAN": -21.0, "HSE06": -31.0, "PBEsol": -16.0}, {"member": "Mn", "note": "It's rough in every method, for a reason that its own record gives.", "r²SCAN": -33.0, "HSE06": -43.0, "PBEsol": -26.0}, {"member": "Co", "note": "It's rough in every method, for a reason that its own record gives.", "r²SCAN": -6.0, "HSE06": -27.0, "PBEsol": 4.0}, {"member": "Ni", "note": "It's rough in r²SCAN, for a reason that its own record gives.", "r²SCAN": -15.0}, {"member": "Zn", "note": "It's rough in every method, for a reason that its own record gives.", "r²SCAN": -49.0, "HSE06": -55.0, "PBEsol": -44.0}, {"member": "Ge", "r²SCAN": -5.0, "HSE06": -5.0, "PBEsol": -5.0}, {"member": "Se", "note": "It's rough in every method, for a reason that its own record gives.", "r²SCAN": -54.0, "HSE06": -52.0, "PBEsol": -51.0}, {"member": "Zr", "note": "In r²SCAN the guest has moved 0.9 Å off the site of the Si that it replaces, so it isn't a plain substitution.", "r²SCAN": -10.0, "HSE06": -11.0, "PBEsol": -13.0}, {"member": "Mo", "r²SCAN": -1.0, "HSE06": -6.0, "PBEsol": 2.0}, {"member": "Ru", "r²SCAN": 27.0, "HSE06": 22.0, "PBEsol": 32.0}, {"member": "Rh", "note": "It's rough in r²SCAN and PBEsol, for a reason that its own record gives.", "r²SCAN": 5.0, "PBEsol": 10.0}, {"member": "Pd", "note": "It's rough in r²SCAN, for a reason that its own record gives.", "r²SCAN": -16.0}, {"member": "Sn", "r²SCAN": -7.0, "HSE06": -8.0, "PBEsol": -9.0}, {"member": "Te", "note": "It's rough in every method, for a reason that its own record gives.", "r²SCAN": -41.0, "HSE06": -39.0, "PBEsol": -40.0}, {"member": "Hf", "r²SCAN": -8.0, "HSE06": -11.0, "PBEsol": -11.0}, {"member": "Ta", "note": "It's rough in r²SCAN and HSE06, for a reason that its own record gives.", "r²SCAN": 5.0, "HSE06": 4.0}, {"member": "W", "r²SCAN": 19.0, "HSE06": 15.0, "PBEsol": 23.0}, {"member": "Ir", "note": "It's rough in r²SCAN and PBEsol, for a reason that its own record gives.", "r²SCAN": 32.0, "PBEsol": 38.0}, {"member": "Pt", "note": "It's rough in r²SCAN, for a reason that its own record gives.", "r²SCAN": 7.0}, {"member": "Pb", "r²SCAN": -16.0, "HSE06": -16.0, "PBEsol": -17.0}], "agreement": {"margin": 2.0, "all methods": {"on_each_member's_sign": {"agree": 19, "disagree": 1, "too_close_to_tell": 4}, "on_each_pair's_order": {"agree": 241, "disagree": 16, "too_close_to_tell": 15}}, "HSE06 against r²SCAN": {"on_each_member's_sign": {"agree": 18, "disagree": 0, "too_close_to_tell": 4}, "on_each_pair's_order": {"agree": 209, "disagree": 5, "too_close_to_tell": 17}, "mean_difference": -2.55, "mean_absolute_difference_as_percent_of_the_mean_size": 16.9, "mean_absolute_difference_in_changes_between_members_as_percent_of_their_mean_size": 19.3}, "PBEsol against r²SCAN": {"on_each_member's_sign": {"agree": 17, "disagree": 1, "too_close_to_tell": 4}, "on_each_pair's_order": {"agree": 210, "disagree": 5, "too_close_to_tell": 16}, "mean_difference": 1.82, "mean_absolute_difference_as_percent_of_the_mean_size": 19.2, "mean_absolute_difference_in_changes_between_members_as_percent_of_their_mean_size": 17.3}}}]}